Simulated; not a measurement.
{"formula": "KTbS2", "space_group": "R-3m", "property": "Bader charges", "method": {"name": "r²SCAN+rVV10, with Bader's analysis of the density", "program": "our DFT code", "known_error": "In our tests on ten compounds of lanthanides with 4f in the core, our DFT code's charge on the lanthanide was 0.03 to 0.08 e higher than VASP's, and no other element's differed by more."}, "notes": ["A Bader charge is not an oxidation state: in a salt it's usually smaller, and in an alloy it also counts how the atoms share the space.", "Our own script averages the atoms' charges, and gives any maximum of the density on a bond between two like atoms of a non-metal or metalloid to those atoms.", "The remaining notes are on the crystal's structure and ground state.", "Tb is calculated as trivalent, with its 4f electrons held in the core, so their moment and levels are left out. Its PAW file is pslibrary's, regenerated with an added f projector that was set by agreement with VASP.", "The gap in r²SCAN+rVV10 is usually too narrow, but the 4f levels that are left out, above all Pr's and Tb's, can really lie inside a wide gap, and make the real one narrower still."], "structure": {"cell": {"a": 4.037, "c": 21.801}, "sites": [["K", "3a", 0, 0, 0], ["Tb", "3b", 0, 0, 0.5], ["S", "6c", 0, 0, 0.2351]], "relaxed_in": "r²SCAN+rVV10", "starting_structure": "a measured one from the Crystallography Open Database"}, "values": {"mean_charges_e": {"K": 0.8, "Tb": 1.96, "S": -1.38}, "mean_basin_volumes_Å3": {"K": 20.6, "Tb": 16.2, "S": 32.9}}, "ground_state": {"method": "r²SCAN+rVV10", "program": "our DFT code", "energy_above_hull_meV_per_atom": 0, "magnetic_order_without_4f_moments": "none"}, "run_times": {"this_property": ["Our DFT code, r²SCAN+rVV10 single point with Bader charges (4 atoms, 400 k-points): 9 s on 4 vCPUs (AMD EPYC)."]}}